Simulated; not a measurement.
{"material": "amorphous Ge₅₃Zr₂₆Ti₁₆Pb₅ oxide", "family": "optical oxide films and glasses", "design": {"base": "Ge", "second": "Zr", "second_percent": 26, "third": "Ti", "third_percent": 16, "fourth": "Pb", "fourth_percent": 5}, "nominal_atomic_percent": {"Ge": 17.97, "O": 66.1, "Pb": 1.69, "Ti": 5.42, "Zr": 8.81}, "method": "One cell of this glass, which learned potentials quenched from the melt and DFT then relaxed. One cell's values scatter about the glass's. Springs kept the hot anions from pairing. So fast a quench leaves more disorder than a real glass has, and the composition may really crystallise or unmix. VASP then calculated the cells in r²SCAN+rVV10 at one k-point, without spin. A cell counts as relaxed if no force is over 0.15 eV/Å. A learned potential proposes how the ions follow a strain or a field, and directions in which it slides are pinned. That can leave one cell's modulus a fifth too high. The moduli are Voigt's averages, an upper bound. Neighbours are counted within 1.32 times the cation's usual distance to its three nearest anions, and their means are over the cations. The mean bond length averages each kind of bond's median. The formation energy is from the elements' crystals and molecules, whose runs had their own cutoff and k-meshes, with no correction. The electrons' responses are plain r²SCAN's. The spectrum is of independent electrons on a finer mesh, with the empty bands raised by HSE06's shift. Tauc's line is fitted where α is 30,000 to 200,000 per cm, and no gap is given where it ends well below the cells' lowest transitions. The index is at 633 nm, from ε∞ in a finite field, with that spectrum's dispersion.", "check_against_measurements": {"summary": "Against measurements on dense films and bulk glasses of oxides and oxynitrides, this method's mean error, and its root-mean-square error in a change, were: density 1% low and 5% (45 cases); Young's modulus 18% low and 21% (29 cases); index 1% high and 3% (34 cases); dielectric constant κ 3% low and 37% (76 cases); Tauc gap 13% low and 23% (31 cases, and 1 with no value). Over amorphous materials of all sorts, they were 1% high and 2% for 50 bond lengths, and 1% high and 13% for 53 coordination numbers. No formation energy or thermal conductivity was compared.", "properties": {"density": {"bar": "met", "least_change_taken_as_resolved": "12%"}, "Young's modulus": {"bar": "missed, with an error in a change of 21% (23% among films), against a bar of 11% and 64% for predicting no change", "least_change_taken_as_resolved": "26%"}, "refractive index": {"bar": "missed, with an error in a change of 4.1% among films, against a bar of 3.5% and 19% for predicting no change", "least_change_taken_as_resolved": "7%"}, "dielectric constant κ": {"bar": "missed, with an error in a change of 37% (45% among films), against a bar of 15% and 90% for predicting no change", "least_change_taken_as_resolved": "57%"}, "Tauc gap": {"bar": "missed, with an error in a change of 23%, against a bar of 9% and 39% for predicting no change", "least_change_taken_as_resolved": "26%"}, "mean bond length": {"bar": "missed, with an error in a change of 2.7% among films, against a bar of 2% and 22% for predicting no change", "least_change_taken_as_resolved": "4%"}, "mean coordination number": {"bar": "missed, with an error in a change of 13% (15% among films), against a bar of 10% and 69% for predicting no change", "least_change_taken_as_resolved": "17%"}}}, "atoms_in_the_cell": {"Ge": 18, "O": 66, "Pb": 2, "Ti": 6, "Zr": 8}, "density_g_per_cm3": 4.599, "youngs_modulus_gpa": 71.043, "mean_coordination": 4.941, "mean_bond_length_angstrom": 1.947, "formation_energy_ev_per_atom": -2.45, "static_dielectric_constant": 13.041, "refractive_index": 1.947, "tauc_gap_ev": 4.563, "bulk_modulus_gpa": 52.581, "shear_modulus_gpa": 27.864, "electronic_dielectric_constant": 3.668, "hse06_gap_between_levels_at_gamma_ev": 4.404, "failures": [], "structure_from_the_learned_potential": {"cubic_cell_side_angstrom": 11.118, "positions_angstrom": {"Ge": [[11.107, 1.786, 2.675], [10.172, 7.958, 3.442], [1.008, 1.312, 5.334], [5.903, 3.958, 0.067], [5.985, 0.5, 5.159], [3.59, 0.456, 8.319], [0.544, 1.852, 8.46], [1.058, 6.303, 1.625], [5.556, 1.855, 2.355], [3.208, 3.697, 5.794], [3.874, 6.617, 1.959], [3.279, 10.077, 5.486], [9.57, 9.195, 7.189], [9.165, 0.026, 1.325], [5.941, 5.996, 8.157], [10.179, 6.128, 6.973], [5.461, 11.11, 10.729], [2.811, 6.957, 8.532]], "O": [[2.301, 7.266, 2.659], [8.457, 1.89, 8.174], [11.094, 1.545, 6.755], [8.914, 10.023, 0.031], [2.804, 5.241, 1.443], [10.451, 4.007, 10.721], [4.878, 3.65, 5.29], [10.908, 0.252, 1.684], [5.902, 5.596, 0.675], [11.012, 9.046, 8.206], [1.098, 2.537, 3.994], [4.582, 7.018, 8.74], [4.202, 2.089, 8.365], [0.616, 6.214, 11.075], [7.333, 3.63, 10.216], [2.548, 2.091, 6.021], [9.784, 2.943, 2.443], [3.867, 11.065, 9.995], [8.615, 5.051, 1.693], [11.027, 5.722, 5.49], [8.992, 6.709, 3.639], [6.097, 9.538, 10.498], [0.592, 9.468, 10.891], [6.558, 0.952, 9.727], [9.646, 3.298, 5.198], [2.382, 8.538, 9.137], [6.537, 3.048, 1.491], [7.288, 3.307, 6.548], [1.82, 0.427, 8.427], [7.4, 10.618, 5.119], [1.732, 2.979, 9.375], [2.106, 6.837, 6.959], [7.046, 6.687, 9.299], [4.198, 7.714, 0.67], [0.398, 8.134, 4.488], [9.198, 7.557, 6.757], [11.007, 6.107, 8.543], [0.439, 5.148, 2.797], [4.327, 3.451, 10.712], [8.942, 4.939, 7.239], [3.123, 8.42, 5.05], [5.874, 1.052, 6.791], [4.004, 2.598, 2.594], [5.375, 0.443, 1.305], [9.904, 10.104, 5.788], [2.472, 5.475, 9.498], [9.321, 9.417, 3.118], [3.828, 10.291, 7.17], [3.124, 4.421, 7.349], [5.465, 4.32, 8.51], [10.616, 0.831, 4.194], [5.147, 6.352, 3.1], [10.794, 3.457, 8.231], [8.843, 1.417, 0.228], [1.745, 10.839, 5.078], [4.555, 10.818, 4.536], [11.003, 7.793, 1.838], [2.567, 4.805, 4.545], [1.221, 2.442, 1.546], [8.293, 0.505, 2.721], [10.689, 0.653, 9.336], [6.189, 6.048, 6.441], [6.271, 1.727, 3.926], [7.371, 7.691, 1.165], [8.426, 9.881, 8.289], [7.498, 4.765, 4.042]], "Pb": [[1.532, 9.751, 1.758], [9.843, 7.844, 10.762]], "Ti": [[1.105, 9.824, 9.231], [3.416, 3.774, 9.063], [9.311, 3.184, 6.962], [6.444, 4.495, 5.487], [0.533, 4.764, 9.609], [9.017, 10.796, 4.316]], "Zr": [[2.356, 3.604, 2.639], [6.39, 2.407, 8.171], [1.839, 6.844, 5.014], [9.682, 4.639, 3.742], [6.004, 7.624, 10.803], [8.673, 0.319, 9.484], [7.132, 6.193, 2.417], [8.869, 3.423, 0.534]]}}, "structure_relaxed_by_dft": {"cubic_cell_side_angstrom": 11.107, "positions_angstrom": {"Ge": [[11.101, 1.79, 2.662], [10.157, 7.955, 3.436], [0.999, 1.299, 5.319], [5.892, 3.966, 0.069], [5.983, 0.506, 5.176], [3.591, 0.461, 8.284], [0.553, 1.847, 8.449], [1.061, 6.305, 1.617], [5.562, 1.861, 2.372], [3.198, 3.674, 5.794], [3.884, 6.628, 1.943], [3.282, 10.051, 5.452], [9.55, 9.183, 7.186], [9.142, 0.005, 1.338], [5.942, 6.006, 8.132], [10.159, 6.103, 6.969], [5.457, 0.004, 10.723], [2.804, 6.952, 8.517]], "O": [[2.305, 7.275, 2.645], [8.441, 1.899, 8.173], [11.077, 1.515, 6.749], [8.91, 9.999, 0.024], [2.812, 5.249, 1.419], [10.439, 3.967, 10.694], [4.868, 3.628, 5.291], [10.891, 0.26, 1.673], [5.893, 5.606, 0.674], [10.959, 9.035, 8.261], [1.102, 2.542, 3.986], [4.575, 7.025, 8.697], [4.184, 2.106, 8.367], [0.599, 6.19, 11.058], [7.318, 3.628, 10.194], [2.535, 2.067, 6.045], [9.774, 2.945, 2.441], [3.876, 11.045, 9.961], [8.617, 5.056, 1.675], [11.008, 5.684, 5.482], [8.979, 6.697, 3.646], [6.127, 9.549, 10.494], [0.611, 9.471, 10.903], [6.55, 0.973, 9.722], [9.63, 3.278, 5.197], [2.373, 8.523, 9.139], [6.534, 3.062, 1.5], [7.269, 3.279, 6.531], [1.816, 0.427, 8.427], [7.423, 10.641, 5.175], [1.727, 2.977, 9.382], [2.068, 6.833, 6.953], [7.053, 6.698, 9.275], [4.206, 7.734, 0.653], [0.4, 8.113, 4.484], [9.189, 7.541, 6.741], [10.989, 6.096, 8.538], [0.449, 5.144, 2.797], [4.313, 3.454, 10.71], [8.902, 4.925, 7.248], [3.134, 8.386, 5.028], [5.818, 1.051, 6.811], [4.004, 2.601, 2.614], [5.363, 0.455, 1.311], [9.929, 10.07, 5.775], [2.473, 5.472, 9.493], [9.313, 9.42, 3.108], [3.796, 10.262, 7.146], [3.107, 4.422, 7.341], [5.447, 4.335, 8.509], [10.609, 0.831, 4.189], [5.153, 6.356, 3.095], [10.807, 3.469, 8.189], [8.808, 1.407, 0.246], [1.765, 10.829, 5.001], [4.583, 10.781, 4.517], [10.986, 7.771, 1.834], [2.564, 4.786, 4.539], [1.234, 2.445, 1.525], [8.263, 0.494, 2.736], [10.667, 0.674, 9.344], [6.192, 6.024, 6.413], [6.28, 1.742, 3.949], [7.381, 7.692, 1.168], [8.392, 9.884, 8.267], [7.505, 4.743, 4.025]], "Pb": [[1.535, 9.75, 1.812], [9.84, 7.826, 10.706]], "Ti": [[1.108, 9.817, 9.244], [3.408, 3.778, 9.059], [9.305, 3.173, 6.963], [6.44, 4.469, 5.465], [0.531, 4.753, 9.601], [9.018, 10.801, 4.325]], "Zr": [[2.357, 3.617, 2.62], [6.375, 2.428, 8.174], [1.834, 6.821, 5.005], [9.683, 4.627, 3.746], [6.025, 7.63, 10.796], [8.662, 0.319, 9.484], [7.14, 6.197, 2.432], [8.849, 3.418, 0.533]]}}, "run_times": ["melt and quench on the learned potential PET-MAD-S 1.6 (with VASP's single points, to correct its pressure), 6 runs (100 to 101 atoms): 8,099 to 10,100 s each on 4 vCPUs (AMD EPYC).", "r²SCAN+rVV10 relaxation in VASP, 6 runs (100 to 101 atoms): 725 to 3,353 s each on 16 vCPUs (AMD EPYC, Intel Xeon).", "r²SCAN response to a field in VASP, 4 runs (100 to 101 atoms): 1,702 to 4,806 s each on 16 vCPUs (AMD EPYC, Intel Xeon).", "r²SCAN+rVV10 force constants in VASP, 4 runs (100 to 101 atoms): 1,201 to 2,328 s each on 16 vCPUs (AMD EPYC, Intel Xeon).", "r²SCAN+rVV10 elastic constants in VASP, 6 runs (100 to 101 atoms): 1,794 to 3,879 s each on 16 vCPUs (AMD EPYC).", "HSE06 levels in VASP, 4 runs (100 to 101 atoms): 204 to 621 s each on 16 vCPUs (AMD EPYC).", "r²SCAN optical spectrum in VASP, 4 runs (100 to 101 atoms): 1,023 to 1,403 s each on 16 vCPUs (AMD EPYC, Intel Xeon)."]}